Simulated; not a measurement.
{"formula": "La2PdAs2", "space_group": "P6_3/mmc", "property": "surface energy and work function", "of": {"face": "(0 0 0 1)", "termination": "half a plane of As, with La at 1.78 Å beneath it as cut"}, "method": {"name": "r²SCAN+rVV10 on a slab", "program": "dft"}, "notes": ["The cut leaves half of one plane on each side, and a face that ends in a whole plane can have very different values.", "The cut breaks 18.0 La–As (3.10 Å) bonds per nm², for the two new faces together.", "The slab is bare and stoichiometric. A learned potential (PET-OMat) chose its cut and starting positions, from which r²SCAN+rVV10 relaxed it."], "caution": "Some of these results are doubtful; see the notes after them.", "values": {"surface_energy_J_per_m2": null, "work_function_eV": null}, "structure": {"cell": {"a": 4.387, "c": 15.065}, "sites": [["La", "4f", "1/3", "2/3", 0.6182], ["Pd", "2b", 0, 0, 0.25], ["As", "2a", 0, 0, 0], ["As", "2c", "1/3", "2/3", 0.25]], "relaxed_in": "r²SCAN+rVV10", "starting_structure": "a calculated one, made by putting other elements into a structure from the Materials Project or the Crystallography Open Database and relaxing it with the learned potential PET-OMat", "slab": {"atoms": 20, "thickness_A": 15.1, "surface_cell": {"a": 4.39, "b": 7.6, "gamma": 90.0}}}, "ground_state": {"method": "r²SCAN+rVV10", "program": "dft", "energy_above_hull_meV_per_atom": 3, "magnetic_order": "none"}, "notes_on_the_results": {"notes": ["Those differ slightly, which adds to the error of any difference between the runs, and can by itself fail a check.", "More than 3.5 Å below the face, neighbouring atoms move 0.5 Å against each other as the slab relaxes, so it may no longer be a piece of this crystal. So its figures are unreliable, and none is given as a value."], "on_the_method": {"known_error": "None applies, since it gives no value."}}, "run_times": {"this_property": ["The learned potential PET-OMat, first guess at the structure, which DFT may not use (10 atoms): 5 s on 4 vCPUs (AMD EPYC).", "The learned potential PET-OMat, screening and relaxations of candidate slabs, 4 runs (at most 112 atoms): from 22 s (1 face) to 4.6 min (15 faces) on 16 vCPUs (AMD EPYC), summing to 9.4 min.", "r²SCAN+rVV10 relaxation in a fixed cell, 3 runs (cell with vacuum): from 43 s (20 atoms, 45 k-points, 6 steps) to 74 s (30 atoms, 27 k-points, 5 steps) on 16 vCPUs, summing to 2.8 min.", "r²SCAN+rVV10 single point, 6 runs: from 43 s (10 atoms, 936 k-points) to 2.3 min (40 atoms, 52 k-points, cell with vacuum) on 16 vCPUs (Intel Xeon), summing to 7.6 min.", "r²SCAN+rVV10 relaxation in a fixed cell (20 atoms, 45 k-points, cell with vacuum, 8 steps): 14 min on 16 vCPUs (Intel Xeon).", "r²SCAN+rVV10 single point (20 atoms, 104 k-points, cell with vacuum): 4.0 min on 16 vCPUs (Intel Xeon).", "Together these used 10 vCPU-hours.", "These runs were for 4 cuts of its faces together."]}}